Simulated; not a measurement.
{"formula": "Sc2Rh5Si3", "space_group": "Cmc2_1", "property": "orbital make-up of the electronic states", "method": {"name": "r²SCAN, with Löwdin's projections of the states", "program": "our DFT code", "known_error": "In our tests on 61 crystals, our DFT code and VASP agreed within 0.05 eV on a centre and 1 point on a share nine times in ten, but another choice of orbitals often changes a share by 10 to 60% of itself, and typically moves a centre by 0.1 eV, or by 0.3 for an early metal's d and 0.7 for a metal's p."}, "notes": ["Our DFT code projects the states on free atoms' orbitals, made orthogonal by Löwdin's method, and our own script averages over energy, so counts and shares are approximate.", "A shell's centre is the mean energy of the middle 80% of its filled states, over all its element's atoms, and its marks are the means around their 10% and 90% points. Its count includes its share of the bonds, so a formally empty shell has one too.", "Energies are from the Fermi level, and states are counted down to −12 eV, or −17 for Sc 3d and Si 3p. A shell may have gaps between its marks, so its centre is a mean and needn't be a level. Weight in a distant band can pull a mark far out, and the centre too.", "Densities of states are of both spins, and are converged to about 5%, except beside narrow peaks and in dips. Those at the Fermi level are averaged over about 0.1 eV, so beside a steep edge they take in its tail.", "The rest of the states lies in shells that aren't named, such as most elements' outer s, or in no orbital, as between the atoms. Most metals' empty p shells aren't projected on, so their neighbours' counts and shares take in part of that weight.", "The d shell of Sc is wide enough to take in part of the neighbours' states, so its weight in the filled states and at the Fermi level can be too high."], "structure": {"cell": {"a": 3.937, "b": 23.482, "c": 6.361}, "sites": [["Sc", "4a", 0, 0.019, 0], ["Sc", "4a", 0, 0.3258, 0.0141], ["Rh", "4a", 0, 0.0979, 0.3574], ["Rh", "4a", 0, 0.2072, 0.8165], ["Rh", "4a", 0, 0.208, 0.2384], ["Rh", "4a", 0, 0.3716, 0.5271], ["Rh", "4a", 0, 0.4449, 0.1594], ["Si", "4a", 0, 0.1097, 0.7493], ["Si", "4a", 0, 0.2708, 0.5267], ["Si", "4a", 0, 0.4545, 0.7864]], "relaxed_in": "r²SCAN", "starting_structure": "a calculated one from the Alexandria database"}, "values": {"filled_shells": {"Sc 3d": {"electrons_per_atom": 1.8, "centre_eV": -2.55, "lower_mark_eV": -6.5, "upper_mark_eV": -0.4}, "Rh 4d": {"electrons_per_atom": 8.4, "centre_eV": -3.09, "lower_mark_eV": -5.3, "upper_mark_eV": -1.2}, "Si 3p": {"electrons_per_atom": 2.8, "centre_eV": -4.16, "lower_mark_eV": -6.0, "upper_mark_eV": -1.1}}, "states_at_the_fermi_level_per_eV_per_atom": 0.36, "mean_states_per_eV_per_atom_in_ranges_from_the_fermi_level": {"−1.5 to 0 eV": 0.64, "−0.3 to 0 eV": 0.44, "0 to 0.3 eV": 0.39, "0 to 1.5 eV": 0.55}, "shares_at_the_fermi_level_percent": {"Rh 4d": 45, "Sc 3d": 26, "Si 3p": 18, "the rest": 11}, "states_at_the_fermi_level_per_eV_per_atom_of_its_element": {"Sc 3d": 0.46, "Rh 4d": 0.33, "Si 3p": 0.22}}, "ground_state": {"method": "r²SCAN", "program": "our DFT code", "energy_above_hull_meV_per_atom": 42, "magnetic_order": "none"}, "notes_on_the_results": {"notes": ["Within 1.5 eV of the Fermi level the density of states, per eV and atom and averaged over about 0.1 eV, is highest (1.19) at −1.45 eV. Within 1.5 eV of the Fermi level it is lowest (0.34) at +0.05 eV."]}, "run_times": {"this_property": ["Our DFT code, r²SCAN single point with density of states (20 atoms, 486 k-points, 3,179-point k-mesh for the density of states): 3.7 min on 16 vCPUs (AMD EPYC)."]}}